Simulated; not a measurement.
{"material": "ZnO with Mg on 50% of the cation sites, with the dopants filling adjacent basal planes in turn, stress-free", "series": ["ZnO with 24 Mg on cation sites, in a cell of 48 formula units, stress-free: the dopants' arrangement changes", "ZnO with n Mg on cation sites, in a cell of 48 formula units, with the dopants filling adjacent basal planes in turn, stress-free: the number n changes"], "method": "Plane-wave PAW DFT in our DFT code, with static nuclei, in a neutral periodic cell of 48 formula units, Zn24Mg24O48. Structures were searched with the learned potential PET-MAD, which also proposed the steps, and relaxed on r²SCAN+rVV10's forces at the k-point (¼, ¼, ¼). Values in r²SCAN, PBEsol and LDA are each relaxed again in that functional, on its own lattice, and HSE06's are single points on the r²SCAN+rVV10 structures. Energies, gaps and charges are taken on four k-points that include Γ, after a search for lower electronic states, which also tries spin in the main method, and in the others if the gap is narrow. A gap is between the last filled and the first empty level there, a defect's included. The smooth cutoff is centred at 570 eV, or 510 eV in HSE06. The cell's size and c/a are free, and it keeps its hexagonal or cubic shape. Coordinations are Hoppe's effective ones, with their weighted bond lengths. The layered structure is the wurtzite's own cell, relaxed with each column's mean buckling held at zero, so it needn't be a minimum. Rock salt and zinc blende have a quasi-random arrangement of their own. Two cells' levels are lined up by the mean electrostatic potential at their O atoms. There is no vibrational, surface or interface energy.", "known_errors": ["The checks against measurements give mean differences, for r²SCAN+rVV10 unless another method is named. Our marks were set beforehand. A value's is in brackets, and changes between compositions or stresses have to be within 50% of their size, with 80% going the right way.", "The lattice constant a, against AlScN and GaScN films: 0.8% off on 13 values (mark 1%); the changes are 31% off; 9 of 9 go the right way. This met our marks.", "The ratio c/a, against AlScN, AlBN, GaScN and ZnMgO films: 0.9% off on 20 values (mark 1.5%); the changes are 33% off; 12 of 12 go the right way. This met our marks.", "The HSE06 gap, against AlScN, AlBN, AlYN and ZnMgO films: 12% off on 13 values (mark 10%); the changes are 39% off; 7 of 8 go the right way. This missed our marks.", "The dopant's share past which rock salt is lower than wurtzite, against where it first appears in films: 33% off on 4 values (mark 25%). This missed our marks. It's 49% against 35 to 40% in AlScN, 37% against 58% in ZnMgO, and 19% against 30% in AlCrN.", "Other dopants weren't checked, nor the effects of vacancies or strain.", "VASP's r²SCAN+rVV10 differs by 1% on 7 energies (of 339 meV per formula unit on average).", "In undoped crystals, on 33 energies (of 350 meV per formula unit on average), the differences from the RPA are 3% for r²SCAN+rVV10, 5% for r²SCAN, 9% for PBEsol, 6% for LDA and 4% for HSE06.", "A doped cell's stress-free phases are searched twice, the second time harder. So a lower form may remain.", "Another quasi-random arrangement of the dopants changed 36 energies between phases by 5% on average, and 27 meV per formula unit at most."], "energy_over_the_wurtzite_phase_meV_per_formula_unit": {"layered hexagonal (held flat)": {"r²SCAN+rVV10": 1.7, "r²SCAN": 13.1, "PBEsol": 13.9, "LDA": 3.5, "HSE06": 27.1, "methods_agree_on_the_sign": "too close to tell"}, "rock salt": {"r²SCAN+rVV10": -59.8, "r²SCAN": -13.5, "PBEsol": -12.1, "LDA": -41.7, "HSE06": 33.8, "methods_agree_on_the_sign": "no"}, "zinc blende": {"r²SCAN+rVV10": 30.5, "r²SCAN": 30.2, "PBEsol": 23.9, "LDA": 23.2, "HSE06": 33.8, "methods_agree_on_the_sign": "yes"}}, "lowest_of_these": {"r²SCAN+rVV10": "rock salt", "r²SCAN": "rock salt", "PBEsol": "rock salt", "LDA": "rock salt", "HSE06": "wurtzite"}, "changes": {"from": "ZnO with Mg on 50% of the cation sites, stress-free", "the wurtzite phase's own energy, in meV per formula unit": {"r²SCAN+rVV10": 5.6, "r²SCAN": 6.2, "PBEsol": 8.1, "LDA": 8.2, "HSE06": 6.8, "methods_agree_on_the_sign": "yes"}, "the layered hexagonal (held flat) phase's energy over the wurtzite phase's, in meV per formula unit": {"r²SCAN+rVV10": -4.4, "r²SCAN": -4.4, "PBEsol": -5.0, "LDA": -5.7, "HSE06": -4.2, "methods_agree_on_the_sign": "yes"}, "the rock salt phase's energy over the wurtzite phase's, in meV per formula unit": {"r²SCAN+rVV10": -5.6, "r²SCAN": -6.2, "PBEsol": -8.1, "LDA": -8.3, "HSE06": -6.8, "methods_agree_on_the_sign": "yes"}, "the zinc blende phase's energy over the wurtzite phase's, in meV per formula unit": {"r²SCAN+rVV10": -5.6, "r²SCAN": -6.2, "PBEsol": -8.1, "LDA": -8.2, "HSE06": -6.7, "methods_agree_on_the_sign": "yes"}, "the wurtzite phase's gap, in eV": {"r²SCAN+rVV10": -0.34, "r²SCAN": -0.34, "PBEsol": -0.3, "LDA": -0.32, "HSE06": -0.31, "methods_agree_on_the_sign": "yes"}, "the wurtzite phase's last filled and first empty levels, in eV": {"HSE06": [0.22, -0.09]}}, "phases": {"wurtzite": {"search": "PET-MAD relaxed 51 starts, of which 51 kept this phase, and r²SCAN+rVV10 refined 2.", "r²SCAN+rVV10": {"a_A": 3.252, "c_A": 5.119, "c_over_a": 1.574, "mean_u": 0.3865, "least_and_most_buckling_of_a_column_A": [0.58, 0.58], "volume_per_cation_site_A3": 23.44, "by_element": {"Mg": {"coordination": 4.0, "bond_A": 1.964, "bader_charge_e": 1.73}, "Zn": {"coordination": 4.0, "bond_A": 1.973, "bader_charge_e": 1.28}, "O": {"coordination": 4.0, "bond_A": 1.969, "bader_charge_e": -1.51}}}, "r²SCAN": {"a_A": 3.259, "c_A": 5.137}, "PBEsol": {"a_A": 3.261, "c_A": 5.137}, "LDA": {"a_A": 3.221, "c_A": 5.075}, "gap_eV": {"r²SCAN+rVV10": 2.1, "r²SCAN": 2.14, "PBEsol": 1.56, "LDA": 1.66, "HSE06": 3.4}}, "layered hexagonal (held flat)": {"r²SCAN+rVV10": {"a_A": 3.455, "c_A": 4.275, "c_over_a": 1.237, "mean_u": 0.5, "least_and_most_buckling_of_a_column_A": [0.0, 0.0], "volume_per_cation_site_A3": 22.1, "by_element": {"Mg": {"coordination": 4.9, "bond_A": 2.031, "bader_charge_e": 1.74}, "Zn": {"coordination": 4.7, "bond_A": 2.042, "bader_charge_e": 1.3}, "O": {"coordination": 4.8, "bond_A": 2.037, "bader_charge_e": -1.52}}}, "r²SCAN": {"a_A": 3.464, "c_A": 4.287}, "PBEsol": {"a_A": 3.466, "c_A": 4.292}, "LDA": {"a_A": 3.424, "c_A": 4.235}, "gap_eV": {"r²SCAN+rVV10": 2.48, "r²SCAN": 2.52, "PBEsol": 1.9, "LDA": 2.05, "HSE06": 3.7}, "last_filled_and_first_empty_levels'_shifts_from_the_wurtzite_phase_eV": {"HSE06": [-0.1, 0.2]}}, "rock salt": {"search": "PET-MAD relaxed 51 starts, of which 51 kept this phase, and r²SCAN+rVV10 refined 2.", "r²SCAN+rVV10": {"a_A": 4.226, "volume_per_cation_site_A3": 18.87, "by_element": {"Zn": {"coordination": 6.0, "bond_A": 2.124, "bader_charge_e": 1.32}, "Mg": {"coordination": 6.0, "bond_A": 2.102, "bader_charge_e": 1.75}, "O": {"coordination": 6.0, "bond_A": 2.112, "bader_charge_e": -1.53}}}, "r²SCAN": {"a_A": 4.237}, "PBEsol": {"a_A": 4.24}, "LDA": {"a_A": 4.188}, "gap_eV": {"r²SCAN+rVV10": 2.76, "r²SCAN": 2.76, "PBEsol": 2.0, "LDA": 2.24, "HSE06": 3.95}, "last_filled_and_first_empty_levels'_shifts_from_the_wurtzite_phase_eV": {"HSE06": [0.35, 0.89]}}, "zinc blende": {"search": "PET-MAD relaxed 51 starts, of which 51 kept this phase, and r²SCAN+rVV10 refined 2.", "r²SCAN+rVV10": {"a_A": 4.543, "volume_per_cation_site_A3": 23.45, "by_element": {"Zn": {"coordination": 4.0, "bond_A": 1.973, "bader_charge_e": 1.26}, "Mg": {"coordination": 4.0, "bond_A": 1.962, "bader_charge_e": 1.73}, "O": {"coordination": 4.0, "bond_A": 1.967, "bader_charge_e": -1.49}}}, "r²SCAN": {"a_A": 4.555}, "PBEsol": {"a_A": 4.557}, "LDA": {"a_A": 4.501}, "gap_eV": {"r²SCAN+rVV10": 2.36, "r²SCAN": 2.4, "PBEsol": 1.78, "LDA": 1.91, "HSE06": 3.62}, "last_filled_and_first_empty_levels'_shifts_from_the_wurtzite_phase_eV": {"HSE06": [-0.24, -0.03]}}}, "r²SCAN+rVV10_structure_of_the_wurtzite_phase": {"cell_A": [[9.755, 0.0, 0.0], [0.0, 11.264, 0.0], [0.0, 0.0, 10.239]], "fractional_positions": {"Mg": "0.0000 0.0000 0.9986; 0.1667 0.2500 0.9986; 0.0000 0.1667 0.2484; 0.1667 0.4167 0.2484; 0.0000 0.5000 0.9986; 0.1667 0.7500 0.9986; 0.0000 0.6667 0.2484; 0.1667 0.9167 0.2484; 0.3333 0.0000 0.9986; 0.5000 0.2500 0.9986; 0.3333 0.1667 0.2484; 0.5000 0.4167 0.2484; 0.3333 0.5000 0.9986; 0.5000 0.7500 0.9986; 0.3333 0.6667 0.2484; 0.5000 0.9167 0.2484; 0.6667 0.0000 0.9986; 0.8333 0.2500 0.9986; 0.6667 0.1667 0.2484; 0.8333 0.4167 0.2484; 0.6667 0.5000 0.9986; 0.8333 0.7500 0.9986; 0.6666 0.6667 0.2484; 0.8333 0.9167 0.2484", "Zn": "0.0000 0.0000 0.5009; 0.1666 0.2500 0.5009; 0.0000 0.1667 0.7521; 0.1667 0.4167 0.7521; 0.0000 0.5000 0.5009; 0.1666 0.7500 0.5009; 0.0000 0.6667 0.7520; 0.1667 0.9167 0.7520; 0.3333 0.0000 0.5009; 0.5000 0.2500 0.5009; 0.3334 0.1667 0.7521; 0.5000 0.4167 0.7521; 0.3333 0.5000 0.5009; 0.5000 0.7500 0.5009; 0.3334 0.6667 0.7520; 0.5000 0.9167 0.7521; 0.6666 0.0000 0.5009; 0.8333 0.2500 0.5009; 0.6667 0.1667 0.7521; 0.8334 0.4167 0.7521; 0.6666 0.5000 0.5009; 0.8333 0.7500 0.5009; 0.6667 0.6667 0.7521; 0.8334 0.9167 0.7521", "O": "0.0000 0.0000 0.1915; 0.1667 0.2500 0.1915; 0.0000 0.1667 0.4417; 0.1666 0.4167 0.4417; 0.0001 0.0000 0.6945; 0.1667 0.2500 0.6945; 0.0000 0.1667 0.9454; 0.1667 0.4167 0.9454; 0.0000 0.5000 0.1915; 0.1667 0.7500 0.1915; 0.0000 0.6667 0.4417; 0.1666 0.9167 0.4417; 0.0001 0.5000 0.6945; 0.1667 0.7500 0.6945; 0.0000 0.6667 0.9453; 0.1667 0.9167 0.9453; 0.3333 0.0000 0.1915; 0.5000 0.2500 0.1915; 0.3333 0.1667 0.4417; 0.5000 0.4167 0.4417; 0.3334 0.0000 0.6945; 0.5001 0.2500 0.6945; 0.3333 0.1667 0.9454; 0.5000 0.4167 0.9453; 0.3333 0.5000 0.1915; 0.5000 0.7500 0.1915; 0.3333 0.6667 0.4417; 0.5000 0.9167 0.4417; 0.3334 0.5000 0.6945; 0.5001 0.7500 0.6945; 0.3333 0.6667 0.9453; 0.5000 0.9167 0.9454; 0.6667 0.0000 0.1915; 0.8333 0.2500 0.1915; 0.6666 0.1667 0.4417; 0.8333 0.4167 0.4417; 0.6667 0.0000 0.6945; 0.8334 0.2500 0.6945; 0.6667 0.1667 0.9453; 0.8333 0.4167 0.9454; 0.6667 0.5000 0.1915; 0.8333 0.7500 0.1915; 0.6666 0.6667 0.4417; 0.8333 0.9167 0.4417; 0.6667 0.5000 0.6945; 0.8334 0.7500 0.6945; 0.6667 0.6667 0.9453; 0.8333 0.9167 0.9453"}}, "run_times": ["one phase's search with PET-MAD, and its r²SCAN+rVV10 relaxations in our DFT code, 4 runs (96 atoms): 121 to 192 s each on 8 vCPUs (AMD EPYC, Intel Xeon).", "one phase's search with PET-MAD, and its r²SCAN+rVV10 relaxations in our DFT code, 2 runs (96 atoms): 103 to 120 s each on 4 vCPUs (AMD EPYC).", "one route's r²SCAN+rVV10 relaxations and elastic bands in our DFT code, with starts and steps from PET-MAD (96 atoms): 1,716 s on 8 vCPUs (Intel Xeon).", "r²SCAN+rVV10 single points in our DFT code, with a search for lower electronic states and Bader charges (96 atoms): 996 s on 8 vCPUs (Intel Xeon).", "the phases, bands and saddle relaxed again in r²SCAN, in our DFT code, with steps from PET-MAD (96 atoms): 480 s on 8 vCPUs (AMD EPYC).", "r²SCAN single points in our DFT code, with a search for lower electronic states (96 atoms): 237 s on 8 vCPUs (Intel Xeon).", "the phases, bands and saddle relaxed again in PBEsol, in our DFT code, with steps from PET-MAD (96 atoms): 377 s on 8 vCPUs (AMD EPYC).", "PBEsol single points in our DFT code, with a search for lower electronic states (96 atoms): 283 s on 8 vCPUs (Intel Xeon).", "the phases, bands and saddle relaxed again in LDA, in our DFT code, with steps from PET-MAD (96 atoms): 406 s on 8 vCPUs (AMD EPYC).", "LDA single points in our DFT code, with a search for lower electronic states (96 atoms): 156 s on 8 vCPUs (Intel Xeon).", "HSE06 single points in our DFT code, with a search for lower electronic states (96 atoms): 38 s on one H100."]}